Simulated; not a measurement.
{"material": "amorphous SiO₂/largely crystalline HfO₂ with an oxide layer of 75% Yb and 25% In", "family": "dipole layers between amorphous silica and largely crystalline hafnia", "design": {"dopant": "Yb", "codopant": "In", "share": 25}, "added_cations_1e14_per_cm2": {"In": 1.81, "Yb": 5.44}, "method": "Learned potentials made this structure. NEP89 quenched the two films, and PET-MAD relaxed them, and then, with every mass set to 25 u, melted the middle of the stack at 5000 K, held it at 3200 K for 4.5 ps, cooled it to 1400 K in 9 ps and then to 100 K, and relaxed it. r²SCAN in VASP at 420 eV (PAW, Γ point, dipole correction) then relaxed it for up to 12 steps, towards 0.12 eV/Å. Atoms tagged 0 stayed where the potentials put them, and those tagged 2 moved as one body. A threshold shift is the vacuum step of a blank, which is the same stack with a layer of HfO₂, less this stack's. The learned potential is poor for open 4f shells, so it melted Lu in place of Yb, and only the DFT relaxation tells the two apart. There Yb is trivalent, with its 4f electrons held in the core, so their levels are left out of the gap. Our DFT code has no PAW file of Eu, Gd or Yb with 4f in the core, so VASP calculated these cells. The undoped ones are our DFT code's.", "check_against_measurements": "This method missed its check: for six elements, differences between mean shifts were 0.32 V off, where 0.25 was allowed and predicting no change gives 0.44. That supports a large change's direction, and not its size. The other quantities are unchecked. No measured shift was compared for In. No measured shift was compared for Yb.", "limits": "There is no silicon channel, gate metal or fixed charge, and the layer was put at the interface by hand. The potentials have no explicit long-range electrostatics. PET-MAD's energies favour large dipoles more than r²SCAN's do, so it probably exaggerates differences between layers. The slab's free faces can set its gap. The melt's height is fixed by an assumed volume for each oxide, which the added thickness mostly repeats.", "note": "This is one small glass. Its step scatters from glass to glass by 0.6 to 1.2 V, depending on the layer, so only the mean of many is a prediction. A state's shares are of its weight inside VASP's PAW spheres, and another division would give other shares.", "zero_of_the_shifts": "The blank only adds HfO₂ to HfO₂, which should shift nothing, yet its vacuum step lies 0.26 ± 0.05 V from that of the stack with no layer, for an unknown cause. So the zero of these shifts is unsure by about that much, and those from the blank were mostly more negative than the measured ones. This layer's mean shift is negative from the blank and positive from the stack with no layer, so the calculation doesn't show which way it moves a threshold.", "threshold_shift_of_all_cells_V": {"mean": -0.165, "standard_error": 0.072, "cells": 125, "mean_from_the_stack_with_no_layer": 0.103}, "r2SCAN": {"vacuum_step_hafnia_less_silica_eV": -2.041, "slab_gap_eV": 2.706, "highest_filled_state_shares": {"O": 0.98, "Si": 0.01, "Hf": 0.0, "Yb": 0.0, "In": 0.01}, "lowest_empty_state_shares": {"O": 0.4, "Si": 0.03, "Hf": 0.0, "Yb": 0.04, "In": 0.52}, "threshold_shift_V": 1.293, "largest_force_left_eV_per_angstrom": 0.247, "dopants": {"In": {"effective_coordination_number": 3.66, "oxygen_bond_angstrom": 2.079, "share_of_its_oxygens_on_Si": 0.88, "share_of_its_oxygens_on_Hf": 0.0}, "Yb": {"effective_coordination_number": 5.43, "oxygen_bond_angstrom": 2.233, "share_of_its_oxygens_on_Si": 0.54, "share_of_its_oxygens_on_Hf": 0.42}}, "Si_O_Si_bridges": 38, "oxygens_on_one_Si": 20, "O_O_bonds": 0}, "structure_from_the_learned_potentials": {"cell_angstrom": [10.5, 10.5, 29.0], "elements": "O Si Si O Si Si O O O O O O O O Si Si O Si O O Si O Si O O O O O O O O O Si Si Si Si O Si O O O O O O O O O Si Si Si O O Si O Si Si Si O O Si O Si O O O O O O O O Si O O O O Hf O Hf Hf O O Hf O O Hf O O O O O O O O O Hf O O O O Hf Hf O Hf Hf Hf O O Hf O Hf O O Hf Hf Hf O Hf O Hf Hf O Hf O O O O O O O O O O O O Hf O O Hf O O Hf Hf O O O O O O Yb Yb Yb O O O In Yb O O O O In Yb O Yb", "tags": "00111101010010011110101010000111100000111001111110000100010111100000100121211221211121122222111212121221122221222221121211111112212111122221121211111111111111111111", "positions_angstrom": [[3.792, 8.636, 7.73], [7.759, 6.128, 5.997], [10.071, 1.067, 9.581], [7.931, 2.586, 11.499], [1.447, 8.971, 9.157], [2.189, 9.26, 15.381], [2.529, 9.743, 5.801], [3.722, 5.476, 9.879], [0.84, 8.974, 7.604], [9.575, 7.023, 9.594], [9.82, 1.981, 8.133], [0.315, 0.647, 6.113], [1.86, 7.52, 9.679], [5.934, 2.507, 5.707], [5.158, 8.145, 8.471], [7.659, 0.956, 11.271], [6.387, 4.71, 11.403], [3.236, 0.915, 9.121], [1.182, 0.038, 15.182], [5.305, 6.587, 8.089], [8.522, 4.658, 14.914], [7.894, 6.068, 7.608], [4.359, 8.759, 11.495], [7.062, 10.428, 5.661], [6.438, 3.16, 9.443], [6.581, 5.103, 5.549], [7.075, 1.338, 7.859], [5.059, 8.904, 5.424], [7.426, 7.683, 5.588], [5.094, 8.55, 10.035], [2.26, 8.22, 14.125], [6.206, 0.818, 10.487], [7.415, 3.796, 10.524], [0.003, 4.905, 6.136], [1.467, 10.311, 6.886], [2.9, 5.617, 5.93], [6.392, 8.9, 7.729], [5.436, 4.038, 6.014], [4.263, 4.548, 16.432], [3.404, 9.94, 12.108], [7.807, 0.033, 12.555], [0.161, 3.307, 5.983], [8.515, 2.015, 5.81], [5.497, 8.633, 12.675], [9.762, 5.217, 14.073], [0.32, 1.815, 10.808], [2.817, 9.856, 9.623], [6.575, 5.46, 12.801], [6.076, 1.631, 9.078], [7.073, 1.446, 6.24], [10.377, 5.223, 7.735], [4.625, 1.343, 8.438], [3.629, 8.592, 6.094], [8.61, 4.727, 9.868], [6.535, 8.962, 6.09], [9.963, 1.967, 6.512], [4.356, 5.309, 8.354], [7.874, 5.863, 15.822], [9.2, 5.596, 5.415], [2.814, 5.26, 16.61], [3.057, 1.847, 10.381], [2.6, 6.417, 10.688], [0.365, 10.028, 9.822], [1.372, 5.433, 5.462], [4.016, 4.548, 5.343], [2.956, 5.472, 7.555], [5.168, 4.098, 7.629], [2.117, 0.875, 7.959], [7.603, 6.644, 12.569], [3.246, 7.139, 5.522], [9.157, 5.873, 8.588], [7.244, 4.308, 13.842], [4.419, 7.577, 23.657], [2.69, 9.03, 18.355], [0.922, 10.391, 23.612], [6.286, 0.05, 19.458], [4.514, 1.173, 19.591], [0.921, 3.772, 22.122], [4.422, 9.023, 22.135], [8.516, 3.299, 15.752], [6.173, 5.186, 21.64], [2.712, 5.318, 19.552], [9.616, 3.691, 18.187], [9.673, 9.303, 17.943], [4.42, 3.771, 22.124], [10.02, 1.279, 17.559], [0.888, 1.233, 19.826], [6.173, 10.436, 21.651], [0.92, 5.137, 23.597], [7.918, 10.391, 23.612], [7.923, 5.138, 23.597], [2.671, 5.185, 21.641], [7.914, 4.614, 20.038], [6.24, 6.623, 18.05], [2.75, 0.199, 19.522], [7.918, 2.333, 23.653], [6.503, 3.691, 17.98], [7.918, 7.578, 23.656], [8.03, 1.368, 19.382], [6.17, 6.433, 23.227], [9.734, 5.224, 19.439], [4.419, 2.331, 23.655], [0.921, 9.025, 22.137], [9.874, 10.198, 16.145], [8.028, 2.31, 17.443], [2.671, 2.656, 21.84], [9.671, 7.91, 21.846], [7.921, 9.024, 22.136], [9.669, 10.437, 21.656], [6.08, 5.096, 19.39], [6.17, 7.91, 21.844], [2.67, 10.438, 21.653], [9.67, 6.432, 23.227], [9.669, 1.19, 23.236], [2.67, 6.433, 23.227], [0.758, 9.207, 20.003], [0.897, 2.597, 18.37], [0.921, 2.333, 23.652], [9.584, 0.085, 19.577], [6.17, 1.186, 23.234], [9.088, 8.432, 15.42], [0.78, 8.029, 18.371], [3.036, 6.521, 17.68], [6.085, 9.158, 17.829], [2.119, 4.242, 17.729], [9.922, 7.874, 12.855], [5.11, 1.995, 15.538], [9.67, 2.658, 21.842], [4.425, 10.389, 23.609], [4.391, 6.489, 19.843], [4.422, 5.137, 23.598], [4.339, 3.952, 19.735], [1.022, 6.456, 19.577], [2.579, 1.532, 17.91], [4.502, 7.936, 18.463], [9.671, 5.185, 21.64], [6.169, 2.658, 21.841], [7.919, 3.772, 22.123], [2.671, 7.911, 21.845], [6.431, 8.306, 15.271], [7.692, 7.496, 16.832], [2.67, 1.188, 23.235], [7.932, 9.363, 20.043], [0.921, 7.577, 23.656], [0.997, 3.961, 19.99], [4.585, 9.208, 20.016], [1.124, 8.367, 16.356], [1.392, 5.746, 11.483], [7.898, 8.596, 13.415], [4.394, 7.685, 14.169], [5.895, 10.439, 15.959], [3.533, 7.326, 11.724], [6.212, 1.168, 17.688], [8.613, 0.575, 10.015], [1.851, 0.591, 11.455], [0.428, 7.025, 14.551], [8.06, 0.529, 15.988], [2.045, 5.69, 15.318], [3.795, 9.374, 15.739], [5.184, 5.644, 13.673], [5.417, 3.847, 14.889], [9.818, 6.251, 11.552], [9.377, 6.753, 18.118], [4.563, 2.555, 17.829]]}, "structure_after_r2SCAN": {"cell_angstrom": [10.5, 10.5, 29.0], "elements": "O Si Si O Si Si O O O O O O O O Si Si O Si O O Si O Si O O O O O O O O O Si Si Si Si O Si O O O O O O O O O Si Si Si O O Si O Si Si Si O O Si O Si O O O O O O O O Si O O O O Hf O Hf Hf O O Hf O O Hf O O O O O O O O O Hf O O O O Hf Hf O Hf Hf Hf O O Hf O Hf O O Hf Hf Hf O Hf O Hf Hf O Hf O O O O O O O O O O O O Hf O O Hf O O Hf Hf O O O O O O Yb Yb Yb O O O In Yb O O O O In Yb O Yb", "tags": "00111101010010011110101010000111100000111001111110000100010111100000100121211221211121122222111212121221122221222221121211111112212111122221121211111111111111111111", "positions_angstrom": [[3.792, 8.636, 7.73], [7.759, 6.128, 5.997], [10.072, 1.089, 9.594], [7.883, 2.769, 11.542], [1.385, 9.015, 9.175], [2.42, 9.706, 15.081], [2.529, 9.743, 5.801], [3.737, 5.552, 9.888], [0.84, 8.974, 7.604], [9.595, 7.075, 9.522], [9.82, 1.981, 8.133], [0.315, 0.647, 6.113], [1.831, 7.574, 9.712], [5.934, 2.507, 5.707], [5.158, 8.145, 8.471], [7.629, 1.146, 11.326], [6.424, 4.932, 11.246], [3.221, 0.96, 9.122], [1.408, 0.47, 14.803], [5.305, 6.587, 8.089], [8.749, 5.025, 14.67], [7.894, 6.068, 7.608], [4.48, 8.921, 11.444], [7.062, 10.428, 5.661], [6.463, 3.203, 9.418], [6.581, 5.103, 5.549], [7.075, 1.338, 7.859], [5.059, 8.904, 5.424], [7.426, 7.683, 5.588], [5.156, 8.663, 9.985], [2.412, 8.622, 13.872], [6.195, 0.927, 10.529], [7.425, 3.908, 10.466], [0.003, 4.905, 6.136], [1.467, 10.311, 6.886], [2.9, 5.617, 5.93], [6.392, 8.9, 7.729], [5.436, 4.038, 6.014], [4.532, 4.829, 16.163], [3.668, 10.191, 12.08], [7.771, 0.308, 12.675], [0.161, 3.307, 5.983], [8.515, 2.015, 5.81], [5.66, 8.719, 12.572], [9.991, 5.572, 13.817], [0.377, 1.817, 10.813], [2.745, 9.918, 9.696], [6.717, 5.754, 12.583], [6.076, 1.668, 9.072], [7.073, 1.446, 6.24], [10.377, 5.223, 7.735], [4.625, 1.343, 8.438], [3.629, 8.592, 6.094], [8.668, 4.752, 9.822], [6.535, 8.962, 6.09], [9.963, 1.967, 6.512], [4.356, 5.309, 8.354], [8.2, 6.265, 15.584], [9.2, 5.596, 5.415], [3.147, 5.656, 16.34], [3.079, 1.957, 10.342], [2.668, 6.536, 10.71], [0.245, 10.042, 9.744], [1.372, 5.433, 5.462], [4.016, 4.548, 5.343], [2.956, 5.472, 7.555], [5.168, 4.098, 7.629], [2.117, 0.875, 7.959], [7.786, 6.884, 12.311], [3.246, 7.139, 5.522], [9.157, 5.873, 8.588], [7.45, 4.663, 13.646], [4.746, 8.019, 23.358], [3.005, 9.422, 18.11], [1.248, 10.833, 23.313], [6.596, 0.468, 19.169], [4.817, 1.569, 19.3], [1.248, 4.213, 21.823], [4.748, 9.465, 21.836], [8.821, 3.678, 15.515], [6.5, 5.628, 21.341], [3.041, 5.744, 19.264], [9.925, 4.102, 17.933], [9.968, 9.746, 17.687], [4.747, 4.212, 21.825], [10.343, 1.701, 17.27], [1.191, 1.669, 19.55], [6.5, 10.878, 21.351], [1.247, 5.579, 23.298], [8.245, 10.832, 23.312], [8.25, 5.58, 23.298], [2.998, 5.627, 21.342], [8.243, 5.052, 19.751], [6.57, 7.04, 17.834], [3.052, 0.618, 19.234], [8.245, 2.775, 23.354], [6.814, 4.09, 17.729], [8.245, 8.02, 23.357], [8.341, 1.785, 19.101], [6.497, 6.875, 22.928], [10.067, 5.643, 19.154], [4.746, 2.773, 23.356], [1.248, 9.466, 21.838], [10.142, 10.628, 15.881], [8.322, 2.715, 17.183], [2.998, 3.098, 21.541], [9.998, 8.352, 21.546], [8.247, 9.466, 21.837], [9.996, 10.879, 21.356], [6.399, 5.492, 19.114], [6.497, 8.352, 21.545], [2.997, 10.879, 21.354], [9.997, 6.873, 22.928], [9.996, 1.631, 22.937], [2.997, 6.874, 22.928], [1.077, 9.654, 19.724], [1.199, 3.02, 18.095], [1.247, 2.775, 23.353], [9.898, 0.526, 19.298], [6.497, 1.627, 22.935], [9.347, 8.831, 15.206], [1.057, 8.483, 18.111], [3.473, 6.907, 17.378], [6.377, 9.579, 17.57], [2.347, 4.711, 17.436], [10.078, 8.164, 12.665], [5.303, 2.267, 15.268], [9.996, 3.1, 21.542], [4.751, 10.831, 23.31], [4.699, 6.909, 19.591], [4.748, 5.578, 23.298], [4.643, 4.373, 19.439], [1.365, 6.886, 19.25], [2.876, 1.959, 17.646], [4.829, 8.345, 18.217], [9.998, 5.627, 21.341], [6.496, 3.099, 21.542], [8.246, 4.214, 21.824], [2.998, 8.353, 21.546], [6.669, 8.605, 15.107], [7.995, 7.887, 16.596], [2.997, 1.63, 22.936], [8.252, 9.8, 19.764], [1.247, 8.019, 23.357], [1.321, 4.396, 19.708], [4.91, 9.631, 19.744], [1.374, 8.859, 16.114], [1.514, 5.88, 11.596], [8.026, 8.799, 13.259], [4.488, 7.899, 14.087], [6.194, 10.82, 15.66], [3.595, 7.525, 11.676], [6.518, 1.572, 17.404], [8.598, 0.727, 10.107], [1.966, 0.727, 11.546], [0.658, 7.416, 14.321], [8.345, 0.931, 15.768], [2.461, 6.202, 15.027], [4.019, 9.761, 15.451], [5.347, 5.937, 13.472], [5.536, 4.075, 14.521], [9.959, 6.444, 11.502], [9.708, 7.178, 17.85], [4.877, 2.939, 17.563]]}, "run_times": ["melt and quench of 2 cells with the learned potential PET-MAD, 64 runs (164 atoms): 4,088 to 6,541 s each on 4 vCPUs (AMD EPYC).", "r²SCAN relaxation in VASP, 127 runs (164 atoms): 902 to 9,894 s each on 16 vCPUs (AMD EPYC, Intel Xeon).", "HSE06 single point in VASP, 4 runs (164 atoms): 1,234 to 2,274 s each on 16 vCPUs (AMD EPYC).", "r²SCAN relaxation in VASP, with no result as it passed its time limit: 24,004 s on 16 vCPUs (AMD EPYC)."]}